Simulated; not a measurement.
{"formula": "Sr3P6O6N8", "space_group": "P-3", "property": "refractive index and optical absorption", "method": {"name": "r²SCAN by independent particles, moved to HSE06's gap, without excitons, local fields, phonons or spin–orbit coupling", "program": "dft", "known_error": "In our tests on 54 crystals with direct gaps over 1.2 eV, it missed the refractive index measured below the gap by 3% on average, while Abbe numbers were about a quarter too high, and absorption near the edge was often only half the measured."}, "notes": ["The onsets share the error of HSE06's gap. In our tests on 19 crystals other than halides to which it gave over 6 eV, HSE06 missed the measured gap, mostly an edge of absorption, by 0.65 eV on average, and was usually too narrow.", "The remaining notes are on the crystal's structure and ground state.", "The gap in r²SCAN is typically 20 to 30% too narrow, by our tests."], "structure": {"cell": {"a": 7.312, "c": 6.032}, "sites": [["Sr", "1a", 0, 0, 0], ["Sr", "2d", "1/3", "2/3", 0.1158], ["P", "6g", 0.1761, 0.3982, 0.6104], ["O", "6g", 0.074, 0.3641, 0.8387], ["N", "2d", "1/3", "2/3", 0.58], ["N", "6g", 0.0276, 0.3303, 0.3942]], "relaxed_in": "r²SCAN", "starting_structure": "a measured one from the Crystallography Open Database"}, "values": {"refractive_index_at_long_wavelengths": 1.85, "electronic_permittivity": 3.43, "refractive_index_at_589_nm": 1.88, "refractive_index_at_589_nm_by_polarisation": {"across c": 1.88, "along c": 1.87}, "birefringence_at_long_wavelengths": 0.007, "birefringence_at_589_nm": 0.01, "abbe_number": 56, "onset_of_direct_absorption_at_1_per_μm_eV": 6.68, "onset_above_band_gap_eV": 0.67, "onset_of_direct_absorption_at_10_per_μm_eV": 7.22, "direct_absorption_at_589_nm_per_μm": 0, "efficiency_of_an_ideal_solar_cell_0.5_μm_thick_by_direct_absorption_percent": 0.0}, "ground_state": {"method": "r²SCAN", "program": "dft", "energy_above_hull_meV_per_atom": 0, "magnetic_order": "none"}, "notes_on_the_results": {"notes": ["Every transition is moved up by 0.88 eV, which makes the least direct gap 6.02 eV, as in HSE06. That is also its band gap, to within 0.02 eV.", "The transition across r²SCAN's least direct gap, at Γ, is weak: its Kane energy 2|p|²/m is 0.01 eV, as a mean over polarisations (0.00 across c and 0.03 along c). The first transition at that point whose mean Kane energy is 1 eV or more lies 0.66 eV higher.", "Direct absorption that is under 1 per μm, but can still matter in a thick piece, begins at the least direct gap of 6.02 eV.", "Some polarisation reaches 1 per μm at 6.67 eV, and at 7.07 eV all of them do, a spread of 0.40 eV. By axis, it is first reached at 6.67 eV across c and 7.07 eV along c.", "Up to 13 eV, the mean ε₂, smoothed, has peaks of 4.7 at 8.9 eV and 4.9 at 10.0 eV."]}, "run_times": {"this_property": ["HSE06 single point with band energies (23 atoms, 3×3×3 k-mesh, bands at 2 k-points): 39 s on 16 vCPUs (AMD EPYC).", "r²SCAN single point with independent-particle optics, 2 runs (23 atoms, 80 k-points): 17 s (1 k-point for the optics, 56 empty bands) and 6.3 min (78 empty bands) on 4 vCPUs (AMD EPYC).", "Together these used 37 vCPU-minutes."]}}